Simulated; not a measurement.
{"title": "On bare monoclinic ZrO₂(-111), one Zr atom takes 4 HCOO", "sort": "removal by an acid", "process": "A model of a step in thermal atomic layer etching. Materials and reagents are varied systematically, so this pair needn't be a known or workable etch.", "surface": "bare monoclinic ZrO₂(-111). The reacting atom is one of the top Zr atoms, chosen for its low coordination. It starts with 6 O as neighbours.", "notation": "Each energy is that of its equation's right side less the left, so it's negative where energy is released. What isn't in square brackets is a gas.", "series": [{"series": "On oxides, a metal atom takes 4 HCOO", "what_changes": "the surface", "here": "bare monoclinic ZrO₂(-111)"}, {"series": "On bare monoclinic ZrO₂(-111), one Zr atom takes 4 of an anionic ligand", "what_changes": "the ligand", "here": "HCOO"}, {"series": "On bare monoclinic ZrO₂(-111), one Zr atom takes one HCOO after another", "what_changes": "their number", "here": 4}, {"series": "On oxides, a metal atom takes as many HCOO as its valence", "what_changes": "the surface", "here": "bare monoclinic ZrO₂(-111)"}], "method": {"slab": "The slab was cut from the bulk crystal, with 3 trilayers, of which the lowest is held. Its back is bare and relaxed. For this record DFT relaxed all but the 36 held atoms of the slab's 108 (Zr₃₆O₇₂), in a periodic cell of 11.97 by 12.18 Å at 114° (1.33 nm²) that is 27.5 Å high.", "dft": "Plane-wave PAW DFT in our DFT code, with a cutoff of 570 eV (around which the plane waves fade out), the Γ point alone, Gaussian smearing of 0.02 eV and a dipole correction. Each gas is one molecule in a box, at the same cutoff. Structures were converged on r²SCAN+rVV10's own forces, to 0.03 eV/Å unless a doubt says otherwise, by our optimiser, in which a learned potential only chooses the next point. Each energy is then a single point with a search for lower electronic states, magnetic ones included. The values in HSE06-D3(BJ), rev-vdW-DF2, RPBE and ωB97M-V are such single points on r²SCAN+rVV10's structures, and not those methods' own minima or saddles. RPBE has no dispersion term, so can put a state that dispersion binds, as it does a large adsorbed molecule, far too high. The values on a finer k-mesh are single points on the same structures.", "search": "Each changed surface was searched with the potential PET-MAD-S 1.6, learned from r²SCAN without spin, with D3(BJ) added, in 528 to 912 relaxations from random starts, short hot dynamics, ligands placed anew, hops of anions and hops of protons. Only forms in which every ligand is whole and bonded to the reacting atom, and no other metal atom has moved by over 1.6 Å, were counted. Those counts include a deeper search, from new starts and with more moves of anions, for the surface with 3 HCOO on its Zr atom and 3 H on its O atoms, the surface with 4 HCOO on its Zr atom and 4 H on its O atoms and the surface without its Zr atom and with 4 H in its place. For the surface with 3 HCOO on its Zr atom and 3 H on its O atoms, DFT also relaxed a form that was found from another start, or on the matching slab of Hf. The vacancy was also searched without the limit on moves, which gained 0.1 eV at most. Molecules' shapes and spins were searched with the learned potential OrbMol-v2. DFT relaxed the lowest one or few of each, and its own lowest is given. A lower form may exist.", "crystal": "The bulk crystal is ZrO₂ in the space group P2_1/c, relaxed in r²SCAN+rVV10, with a 4×4×4 mesh of k-points."}, "known_errors": ["This sort missed our check against whether acetylacetone etches oxide powders continuously, a little or not at all, which tests only an order. Over 9 cases, the energy of an atom's whole removal from one flat face in r²SCAN+rVV10 put 7 of 20 like pairs (35%) in the measured order, where the mark was 75% and chance gives 50%. So these energies alone don't tell which oxides an acid etches. No other acid was tested. Split afterwards, 4 of 6 pairs of one valence were right, but only 3 of the other 14. The likely reason is that these energies lack the entropy of the gas that is used up, and so favour a metal that takes more ligands.", "A search with twice the effort and another seed led DFT to a form of one of the changed surfaces over 0.1 eV lower in 11 of 46 repeated cases (by up to 1.33 eV). Those repeats were made without any deeper search. On halides, slabs with 1.5 to 2.1 times the atoms changed 12 cases' energies by 0.076 eV on average (2.1% of their mean size), and by at most 0.22. VASP, on the same structures and where it found the same total moments, changed 26 cases' energies by 0.035 eV on average (1.3% of their mean size), and by at most 0.18. A finer k-mesh changed 24 cases' energies by 0.007 eV on average (0.2% of their mean size), and by at most 0.08.", "With two or more ligands on the atom, one search alone can miss a far lower form. ", "Molecules and crystals passed our check of the changes between like cases, against measured or tabulated enthalpies, which include the vibrations that these energies lack. r²SCAN+rVV10's mean errors, with their shares of the enthalpies' mean size, were 0.17 eV (5%) for 19 sublimations of halides, 0.10 eV (9%) for 13 gaseous dimers and adducts, 0.31 eV (33%) for 9 gas reactions that each exchange two to four F for Cl (half of it from InF₃ alone) and 0.33 eV (35%) for 4 reactions that form gaseous acetylacetonates. In the first two groups its values mostly lie above the enthalpies. On r²SCAN+rVV10's structures the four shares were 4, 8, 50 and 52% in HSE06-D3(BJ); 11, 10, 39 and 46% in rev-vdW-DF2; 43, 42, 41 and 53% in RPBE; 4, 5, 35 and 24% in ωB97M-V.", "Energies are electronic ones, extrapolated to no smearing, with no zero-point, thermal or entropy terms and no spin–orbit coupling. They hold for this slab and coverage, and the slab's size wasn't varied for this case.", "These are differences between minima. No barrier was calculated, nor any decomposition of the ligands, and each gas is the one written molecule, though some would condense or form larger ones."], "values": [{"quantity": "energy to take up the last ligand from its acid", "definition": "[the surface with 3 HCOO on its Zr atom and 3 H on its O atoms] + HCOOH → [the surface with 4 HCOO on its Zr atom and 4 H on its O atoms]", "eV": {"r²SCAN+rVV10": -1.11, "HSE06-D3(BJ)": -1.07, "rev-vdW-DF2": -0.94, "RPBE": -0.17, "ωB97M-V": -1.1, "r²SCAN+rVV10 on a finer k-mesh": -1.11}, "agreement": "The 4 methods with dispersion agree on the sign, and span 0.17 eV, or 15% of r²SCAN+rVV10's value. RPBE, without dispersion, has the same sign as r²SCAN+rVV10."}, {"quantity": "energy for the atom to leave with its ligands", "definition": "[the surface with 4 HCOO on its Zr atom and 4 H on its O atoms] → [the surface without its Zr atom and with 4 H in its place] + Zr(HCOO)₄", "eV": {"r²SCAN+rVV10": 5.89, "HSE06-D3(BJ)": 6.1, "rev-vdW-DF2": 5.1, "RPBE": 1.81, "ωB97M-V": 6.31, "r²SCAN+rVV10 on a finer k-mesh": 5.91}, "agreement": "The 4 methods with dispersion agree on the sign, and span 1.21 eV, or 21% of r²SCAN+rVV10's value. RPBE, without dispersion, has the same sign as r²SCAN+rVV10."}, {"quantity": "energy of the whole removal from this site", "definition": "[the starting surface] + 4 HCOOH → [the surface without its Zr atom and with 4 H in its place] + Zr(HCOO)₄", "eV": {"r²SCAN+rVV10": -1.74, "HSE06-D3(BJ)": -1.16, "rev-vdW-DF2": -1.39, "RPBE": -0.93, "ωB97M-V": -1.59, "r²SCAN+rVV10 on a finer k-mesh": -1.74}, "agreement": "The 4 methods with dispersion agree on the sign, and span 0.58 eV, or 33% of r²SCAN+rVV10's value. RPBE, without dispersion, has the same sign as r²SCAN+rVV10."}, {"quantity": "energy of the whole removal from the bulk crystal", "definition": "[one Zr atom's share of the bulk crystal] + 4 HCOOH → Zr(HCOO)₄ + 2 H₂O", "eV": {"r²SCAN+rVV10": 0.58, "HSE06-D3(BJ)": 1.06, "rev-vdW-DF2": 0.65, "RPBE": 0.29, "ωB97M-V": 0.73}, "agreement": "The 4 methods with dispersion agree on the sign, and span 0.48 eV, or 83% of r²SCAN+rVV10's value. RPBE, without dispersion, has the same sign as r²SCAN+rVV10."}], "notes": ["In the search for the surface with 3 HCOO on its Zr atom and 3 H on its O atoms, the learned potential met a form 0.38 eV below the given one, in which a ligand was no longer bonded to the reacting atom, and which DFT didn't calculate. That form was passed over, so the state may be metastable.", "With 3 HCOO, 1 of the surface's own O has changed site. That state's energy includes this, on which the methods can differ much.", "With 3 HCOO, a ligand is mainly bonded to a neighbouring Zr atom.", "In the search for the surface with 4 HCOO on its Zr atom and 4 H on its O atoms, the learned potential met a form 1.34 eV below its own lowest, in which a ligand broke up or bonded to another atom than a metal's, and which DFT didn't calculate (DFT met a form 0.32 eV lower in which a ligand was no longer bonded to the reacting atom). That form was passed over, so the state may be metastable.", "With 4 HCOO, 1 of the surface's own O has changed site. That state's energy includes this, on which the methods can differ much."], "states": {"about": "All of these are r²SCAN+rVV10's, unless a key names another method. An atom's number is its place in the cell, and a bonded neighbour is any atom within about 1.3 times the sum of the covalent radii. A slab's gap and edges are those of the whole thin slab at its k-points, surface states and underside included, so they aren't the material's own. Where a molecule has no bound empty level, its LUMO is a state of its box. The dipole is the whole cell's, and is positive where its positive end is on top. Numbers differ from state to state. Positions are those of the reacting atom, its ligands and their bonded neighbours, or of the atoms around a vacancy, with the vacuum along +z.", "each": [{"state": "the starting surface", "formula": "Zr₃₆O₇₂", "bonded_neighbours_Å": {"Zr99": "O106 1.98, O75 2.00, O96 2.13, O78 2.26, O105 2.27, O102 2.28"}, "bonds_that_tie_it_to_the_surface_Å": {"Zr99": [1.98, 2.0, 2.13, 2.26, 2.27, 2.28]}, "bader_charges_e": {"Zr99": 2.65}, "gap_eV": {"r²SCAN+rVV10": 4.17, "HSE06-D3(BJ)": 5.26}, "band_edges_from_the_vacuum_eV": {"r²SCAN+rVV10": {"highest_filled": -6.88, "lowest_empty": -2.71}, "HSE06-D3(BJ)": {"highest_filled": -7.57, "lowest_empty": -2.31}}, "dipole_e_Å": 0.0, "positions_Å": "O75 -0.26 2.79 12.31; O78 -3.07 3.64 12.66; O96 0.11 5.24 13.88; Zr99 -1.19 3.55 13.91; O102 -2.42 1.66 14.27; O105 -2.34 5.45 14.36; O106 0.34 2.67 14.81"}, {"state": "the surface with 3 HCOO on its Zr atom and 3 H on its O atoms", "formula": "Zr₃₆C₃H₆O₇₈", "other_starts_relaxed_by_dft_lie_higher_by_eV": [0.21, 0.37, 0.42, 0.52, 0.6], "bonded_neighbours_Å": {"Zr99": "O96 2.08, O75 2.13, O105 2.14, O78 2.14, O102 2.19, O111 2.27, O120 2.40", "H113": "O107 0.97", "H118": "O108 0.98", "H119": "O106 0.96"}, "bonds_that_tie_it_to_the_surface_Å": {"Zr99": [2.08, 2.13, 2.14, 2.14, 2.19]}, "ligands'_bonds_to_metal_atoms_Å": ["HCOO: O109–Zr93 2.22, O111–Zr99 2.27", "HCOO: O114–Zr89 2.30, O114–Zr99 2.86, C115–Zr89 2.67, O116–Zr89 2.34", "HCOO: O120–Zr82 2.23, O120–Zr99 2.40, O122–Zr88 2.34"], "rise_from_its_starting_place_Å": 0.05, "bader_charges_e": {"Zr99": 2.72, "O109": -1.26, "O111": -1.26, "O114": -1.28, "O116": -1.27, "O120": -1.31, "O122": -1.26, "sum over the ligands": -2.26}, "gap_eV": {"r²SCAN+rVV10": 4.17, "HSE06-D3(BJ)": 5.26}, "dipole_e_Å": 0.39}, {"state": "the surface with 4 HCOO on its Zr atom and 4 H on its O atoms", "formula": "Zr₃₆C₄H₈O₈₀", "other_starts_relaxed_by_dft_lie_higher_by_eV": [0.23, 0.38, 0.5], "bonded_neighbours_Å": {"Zr99": "9 O at 2.15 to 2.50", "H113": "O108 0.96", "H114": "O101 1.01", "H123": "O107 0.97", "H128": "O101 0.97"}, "bonds_that_tie_it_to_the_surface_Å": {"Zr99": [2.15, 2.19, 2.19, 2.24, 2.24]}, "ligands'_bonds_to_metal_atoms_Å": ["HCOO: O109–Zr99 2.35, O111–Zr93 2.20", "HCOO: O115–Zr92 2.15, O117–Zr99 2.50", "HCOO: O121–Zr89 2.26, O121–Zr99 2.47", "HCOO: O124–Zr82 2.20, O124–Zr99 2.42, O126–Zr88 2.27"], "rise_from_its_starting_place_Å": 0.27, "bader_charges_e": {"Zr99": 2.74, "O109": -1.26, "O111": -1.28, "O115": -1.28, "O117": -1.25, "O119": -1.25, "O121": -1.31, "O124": -1.31, "O126": -1.26, "sum over the ligands": -3.01}, "gap_eV": {"r²SCAN+rVV10": 4.05, "HSE06-D3(BJ)": 5.21}, "band_edges_from_the_vacuum_eV": {"r²SCAN+rVV10": {"highest_filled": -6.43, "lowest_empty": -2.38}, "HSE06-D3(BJ)": {"highest_filled": -7.17, "lowest_empty": -1.96}}, "dipole_e_Å": 0.25, "positions_Å": "O75 -0.25 2.70 12.47; O78 -3.03 3.69 12.65; Zr82 1.50 1.78 13.18; Zr88 1.95 5.72 13.45; Zr89 -4.29 2.08 13.43; Zr92 -1.79 -0.39 13.80; Zr93 -1.16 6.99 13.72; O96 -0.04 5.16 13.62; Zr99 -1.40 3.58 14.18; O101 -7.08 3.59 15.89; O102 -2.27 1.60 13.83; O105 -2.45 5.49 14.28; O107 0.96 10.01 14.92; O108 -5.34 6.27 14.91; O109 -0.97 4.64 16.22; C110 -0.80 5.82 16.59; O111 -0.75 6.87 15.88; H112 -0.68 5.98 17.68; H113 -4.82 6.84 15.47; H114 -6.24 3.23 16.32; O115 -1.60 -0.09 15.91; C116 -1.45 0.97 16.61; O117 -1.30 2.13 16.22; H118 -1.46 0.80 17.70; O119 -4.89 3.03 17.06; C120 -3.85 3.37 16.50; O121 -3.60 3.24 15.24; H122 -3.02 3.81 17.08; H123 0.67 9.27 15.47; O124 0.80 2.90 14.94; C125 1.38 3.67 15.79; O126 1.89 4.76 15.52; H127 1.41 3.31 16.83; H128 -7.06 4.55 16.01"}, {"state": "HCOOH", "formula": "CH₂O₂", "bonded_neighbours_Å": {"H1": "O2 0.97"}, "bader_charges_e": {"H1": 0.59, "O4": -1.21}}, {"state": "the surface without its Zr atom and with 4 H in its place", "formula": "Zr₃₅H₄O₇₂", "other_starts_relaxed_by_dft_lie_higher_by_eV": [0.0, 0.19, 0.49], "bonded_neighbours_Å": {"H108": "O96 0.98", "H109": "O75 0.97", "H110": "O105 0.96", "H111": "O107 0.96", "O75": "H109 0.97, Zr54 2.12, Zr82 2.20", "O105": "H110 0.96, Zr82 2.02", "O78": "Zr89 2.07, Zr57 2.12, Zr84 2.13", "O96": "H108 0.98, Zr88 2.08, Zr93 2.30", "O104": "Zr93 1.97, Zr84 1.98", "O101": "Zr89 2.03, Zr92 2.04"}, "gap_eV": {"r²SCAN+rVV10": 4.17, "HSE06-D3(BJ)": 5.26}, "dipole_e_Å": 0.02, "positions_Å": "O75 -0.24 2.71 12.35; O78 -3.18 3.64 12.64; O96 0.27 5.40 14.32; O101 -2.58 1.35 14.42; O104 -2.45 5.73 14.42; O105 0.59 2.71 14.96; O107 -5.34 6.37 14.97; H108 0.10 4.48 14.63; H109 -1.03 3.03 12.81; H110 -0.25 2.36 15.27; H111 -5.59 5.60 15.50"}, {"state": "Zr(HCOO)₄", "formula": "ZrC₄H₄O₈", "bonded_neighbours_Å": {"Zr1": "8 O at 2.21 to 2.22, C7 2.56, C11 2.56, C15 2.56, C3 2.56"}, "bader_charges_e": {"Zr1": 2.71, "O2": -1.24, "O4": -1.22, "O6": -1.24, "O8": -1.22, "O10": -1.24, "O12": -1.22, "O14": -1.22, "O16": -1.24}, "homo_lumo_gap_eV": {"r²SCAN+rVV10": 4.75, "HSE06-D3(BJ)": 6.11}, "positions_Å": "Zr1 9.51 9.27 9.79; O2 10.41 10.10 11.64; C3 11.04 10.97 10.95; O4 10.91 10.99 9.70; H5 11.69 11.69 11.45; O6 8.33 8.04 8.38; C7 8.77 8.72 7.40; O8 9.58 9.67 7.61; H9 8.45 8.48 6.38; O10 11.33 8.09 9.38; C11 10.94 7.19 10.19; O12 9.85 7.33 10.80; H13 11.56 6.30 10.36; O14 7.69 9.11 11.05; C15 7.28 10.22 10.62; O16 7.96 10.86 9.77; H17 6.32 10.62 10.97"}, {"state": "H₂O", "formula": "H₂O", "bonded_neighbours_Å": {"H1": "O2 0.96"}, "bader_charges_e": {"H1": 0.57, "O2": -1.14}}]}, "run_times": ["r²SCAN+rVV10 relaxation in our DFT code, with the learned potential PET-MAD choosing the steps, 21 runs (108 to 128 atoms): 32 to 409 s each on 16 vCPUs (AMD EPYC, AMD EPYC 9755, Intel Xeon).", "r²SCAN+rVV10 single point in our DFT code, with a search for lower electronic states, 26 runs (108 to 128 atoms): 66 to 362 s each on 16 vCPUs (AMD EPYC, Intel Xeon).", "search for low forms with the learned potential PET-MAD and D3(BJ), 8 runs (111 to 128 atoms): 1,019 to 6,907 s each on 16 vCPUs (AMD EPYC, Intel Xeon).", "search for low forms with the learned potential PET-MAD and D3(BJ), 4 runs (108 to 123 atoms): 1,792 to 3,143 s each on 32 vCPUs (AMD EPYC, Intel Xeon).", "rev-vdW-DF2 single point in our DFT code, with a search for lower electronic states, 5 runs (108 to 128 atoms): 32 to 141 s each on 16 vCPUs (AMD EPYC, AMD EPYC 9755).", "RPBE single point in our DFT code, with a search for lower electronic states, 5 runs (108 to 128 atoms): 24 to 62 s each on 16 vCPUs (AMD EPYC, Intel Xeon).", "HSE06-D3(BJ) single point in our DFT code, with a search for lower electronic states, 3 runs (108 to 111 atoms): 19 to 20 s each on one H200.", "ωB97M-V single point in our DFT code, with a search for lower electronic states, 3 runs (108 to 111 atoms): 36 to 47 s each on one H200.", "HSE06-D3(BJ) single point in our DFT code, with a search for lower electronic states, 2 runs (123 to 128 atoms): 616 to 743 s each on 16 vCPUs (Intel Xeon).", "ωB97M-V single point in our DFT code, with a search for lower electronic states, 2 runs (123 to 128 atoms): 5,060 to 6,029 s each on 16 vCPUs (Intel Xeon).", "search for a molecule's low forms with the learned potential OrbMol-v2, 3 runs (3 to 17 atoms): 8 to 78 s each on 8 vCPUs (AMD EPYC).", "r²SCAN+rVV10 relaxation of a molecule in our DFT code, with the learned potential OrbMol-v2 choosing the steps, 3 runs (3 to 17 atoms): 14 to 28 s each on 16 vCPUs (AMD EPYC).", "r²SCAN+rVV10 single point of a molecule in our DFT code, with a search for lower electronic states, 4 runs (3 to 5 atoms): 28 to 40 s each on 8 vCPUs (AMD EPYC).", "rev-vdW-DF2 single point of a molecule in our DFT code, with a search for lower electronic states, 2 runs (3 to 5 atoms): 18 to 21 s each on 8 vCPUs (AMD EPYC).", "RPBE single point of a molecule in our DFT code, with a search for lower electronic states, 2 runs (3 to 5 atoms): 11 to 13 s each on 8 vCPUs (AMD EPYC).", "HSE06-D3(BJ) single point of a molecule in our DFT code, with a search for lower electronic states, 2 runs (3 to 5 atoms): 20 to 28 s each on 8 vCPUs (AMD EPYC).", "ωB97M-V single point of a molecule in our DFT code, with a search for lower electronic states, 2 runs (3 to 5 atoms): 66 to 72 s each on 8 vCPUs (AMD EPYC).", "r²SCAN+rVV10 single point of a molecule in our DFT code, with a search for lower electronic states, 2 runs (17 atoms): 39 to 41 s each on 16 vCPUs (AMD EPYC).", "rev-vdW-DF2 single point of a molecule in our DFT code, with a search for lower electronic states (17 atoms): 23 s on 16 vCPUs (AMD EPYC).", "RPBE single point of a molecule in our DFT code, with a search for lower electronic states (17 atoms): 14 s on 16 vCPUs (AMD EPYC).", "HSE06-D3(BJ) single point of a molecule in our DFT code, with a search for lower electronic states (17 atoms): 13 s on one H200.", "ωB97M-V single point of a molecule in our DFT code, with a search for lower electronic states (17 atoms): 59 s on one H100.", "r²SCAN+rVV10 single point of the bulk crystal in our DFT code, with a search for lower electronic states (12 atoms): 8 s on 16 vCPUs (AMD EPYC).", "rev-vdW-DF2 single point of the bulk crystal in our DFT code, with a search for lower electronic states (12 atoms): 7 s on 16 vCPUs (AMD EPYC).", "RPBE single point of the bulk crystal in our DFT code, with a search for lower electronic states (12 atoms): 6 s on 16 vCPUs (AMD EPYC).", "HSE06-D3(BJ) single point of the bulk crystal in our DFT code, with a search for lower electronic states (12 atoms): 18 s on one H200.", "ωB97M-V single point of the bulk crystal in our DFT code, with a search for lower electronic states (12 atoms): 17 s on one H200."]}